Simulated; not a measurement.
{"material": "TiB₂ on Si(001)", "family": "metallic compounds on silicon and germanium", "design": {"semiconductor": "Si", "face": "(001)", "contact": "TiB2"}, "name": "TiB₂ on Si(001)", "semiconductor": "Si", "semiconductor_face": "(001)", "contact": "TiB2", "contact_structure": "AlB₂ type", "contact_space_group": "P6/mmm", "spin": "none, so any magnetic order is left out", "terminating_element": null, "segregated_element": null, "method": "Periodic cells of alternating semiconductor and contact, each with two interfaces and its own orientation of the contact, which takes the strain. The learned potential PET-MAD chose each cell's endings and arrangement. Our DFT code then relaxed all but the semiconductor's middle in r²SCAN (PAW, 480 eV). A barrier joins r²SCAN's Fermi level to the bulk's HSE06 band edges through the electrostatic potential in that middle, with spin–orbit coupling in the valence edge. It and the interface energy are means of the cell's two interfaces. The interface energy is against the bulk semiconductor and the strained contact, whose strain energy is the learned potential's, at the chemical potentials given, and against the pure element for any added atoms. A relaxation has settled once its forces are under 0.12 eV/Å and the next step promises under 0.03 eV, or once they are under 0.35 eV/Å and two steps have gained under 0.03 eV.", "check_against_measurements": {"summary": "This method failed its comparison with measurements on such contacts. Against published barriers of 12 compound contacts on Si and Ge, half of them sputtered nitrides and most with one reading, it was 0.30 eV off (root mean square). The difference between two contacts was 0.36 eV off, which is worse than the 0.26 eV of predicting none, and had the right sign in only 7 of 18 pairs that differ by 0.2 eV or more. Three of the nitrides, including the worst miss, had an amorphous layer at the interface, which the calculation lacks, but it fails without them too. SiGe and interface energies are unchecked. So these values are this method's, and aren't known to be a real contact's.", "properties": {}}, "notes": ["every interface is clean and at 0 K; the search lets the outer 3 to 4 Å of each crystal mix, which for a reactive metal can take up most or all of the contact, as that may be only 11 Å thick", "the search is short and can miss the lowest arrangement, and the barriers have no image lowering or band bending", "the k-mesh is shifted to leave out the zone's centre, so states at a band's very edge aren't sampled; a negative barrier means that the Fermi level lies in the band, and its size is rough", "VASP supplied the band edges' small steps from the k-mesh to the true extrema, and the spin–orbit shift"], "electron_barrier_eV": 0.38, "hole_barrier_eV": 0.74, "hse06_band_gap_eV": 1.12, "interface_energy_J_per_m2": 2.52, "values_are": "means over the cells", "cells_without_a_result": 0, "barrier_standard_error_eV": 0.1, "barrier_standard_error_is": "from the 0.14 eV by which such a contact's cells usually scatter", "chemical_potentials_against_the_elements_eV": {"Si": 0.0, "Ti": -1.68, "B": -0.84}, "cells": [{"contact_face": "(0001)", "contact_strains_percent": [3.8, -0.1], "area_angstrom2": 74.0, "formula": "B72Si76Ti45", "electron_barrier_eV": 0.43, "hole_barrier_eV": 0.68, "interface_energy_J_per_m2": 2.34, "rough_electron_barriers_at_the_semiconductors_upper_and_lower_faces_from_the_field_in_its_middle_eV": [0.34, 0.52], "depth_of_the_deepest_atom_whose_bonding_differs_from_the_bulks_angstrom": 4.2, "k_mesh": [6, 2, 1], "largest_force_eV_per_angstrom": 0.106, "relaxation_settled": true, "thickest_mixed_layer_angstrom": 0.0, "contact_atoms": 117, "contact_atoms_over_3.6_angstrom_from_the_semiconductors": 90, "structure_from_the_learned_potential": {"lattice_angstrom": [[3.846, 3.846, 0.0], [-11.539, 7.693, 0.0], [2.624, -4.552, 34.604]], "species": ["Ti", "Ti", "Ti", "Ti", "Ti", "Ti", "Ti", "Ti", "Ti", "B", "B", "B", "B", "B", "B", "B", "B", "B", "B", "B", "B", "B", "B", "B", "B", "B", "B", "Ti", "Ti", "Ti", "Ti", "Ti", "Ti", "Ti", "Ti", "Ti", "Si", "Si", "Si", "Si", "Si", "Si", "Si", "Si", "Si", "Si", "Si", "Si", "Si", "Si", "Si", "Si", "Si", "Si", "Si", "Si", "Si", "Si", "Si", "Si", "Si", "Si", "Si", "Si", "Si", "Si", "Si", "Si", "Si", "Si", "Si", "Si", "Si", "Si", "Si", "Si", "Si", "Si", "Si", "Si", "Si", "Si", "Si", "Si", "Si", "Si", "Si", "Si", "Si", "Si", "Si", "Si", "Si", "Si", "Si", "Si", "Si", "Si", "Si", "Si", "Si", "Si", "Si", "Si", "Si", "Si", "Si", "Si", "Si", "Si", "Si", "Si", "Ti", "Ti", "Ti", "Ti", "Ti", "Ti", "Ti", "Ti", "Ti", "B", "B", "B", "B", "B", "B", "B", "B", "B", "B", "B", "B", "B", "B", "B", "B", "B", "B", "Ti", "Ti", "Ti", "Ti", "Ti", "Ti", "Ti", "Ti", "Ti", "B", "B", "B", "B", "B", "B", "B", "B", "B", "B", "B", "B", "B", "B", "B", "B", "B", "B", "Ti", "Ti", "Ti", "Ti", "Ti", "Ti", "Ti", "Ti", "Ti", "B", "B", "B", "B", "B", "B", "B", "B", "B", "B", "B", "B", "B", "B", "B", "B", "B", "B"], "cartesian_positions_angstrom": [[-2.524, 4.709, -14.297], [-5.515, 3.86, -14.3], [-4.659, 6.854, -14.3], [0.472, 5.562, -14.288], [-7.648, 6.002, -14.297], [-6.797, 8.994, -14.294], [-0.382, 2.57, -14.278], [-9.79, 8.137, -14.284], [2.605, 3.431, -14.277], [-2.949, 6.43, -12.721], [-3.822, 3.42, -12.72], [-0.815, 4.284, -12.705], [-5.066, 8.572, -12.71], [-5.932, 5.572, -12.7], [-8.081, 7.706, -12.707], [-6.36, 7.279, -12.698], [-2.094, 2.995, -12.678], [-1.654, 1.292, -12.674], [-4.246, 5.138, -12.691], [-7.227, 10.705, -12.692], [-1.246, 5.997, -12.676], [-3.365, 8.141, -12.681], [-9.35, 6.435, -12.678], [1.322, 2.142, -12.661], [0.896, 3.854, -12.658], [-8.516, 9.415, -12.658], [0.046, 0.867, -12.632], [-2.58, 4.688, -11.218], [-6.77, 8.988, -11.215], [-4.634, 6.88, -11.165], [0.495, 5.56, -11.149], [-7.594, 6.022, -11.11], [-0.377, 2.624, -11.08], [-5.539, 3.854, -11.106], [2.577, 3.424, -11.088], [-9.788, 8.088, -11.089], [-3.115, 6.219, -9.222], [-1.057, 4.837, -9.227], [-7.532, 10.266, -9.178], [-3.714, 3.236, -9.19], [-7.701, 7.708, -9.2], [-5.295, 9.363, -9.075], [1.195, 1.986, -8.988], [-5.664, 5.898, -8.955], [-1.596, 1.76, -8.935], [-9.75, 7.699, -7.703], [-5.777, 3.87, -7.704], [1.918, 3.732, -7.54], [-5.747, 7.696, -7.412], [-1.839, 3.615, -7.409], [3.814, 3.829, -6.13], [-3.785, 7.7, -6.108], [-7.767, 7.716, -6.152], [0.064, 3.832, -6.063], [-3.866, 3.845, -6.165], [0.0, 1.923, -4.76], [-7.693, 5.77, -4.76], [-7.693, 9.616, -4.76], [0.0, 5.77, -4.76], [-3.846, 5.77, -4.76], [-5.77, 9.616, -3.4], [-1.923, 5.77, -3.4], [-5.77, 5.77, -3.4], [1.923, 1.923, -3.4], [-1.923, 1.923, -3.4], [-9.616, 7.693, -2.04], [-1.923, 7.693, -2.04], [-5.77, 7.693, -2.04], [1.923, 3.846, -2.04], [-1.923, 3.846, -2.04], [-3.846, 7.693, -0.68], [0.0, 3.846, -0.68], [-3.846, 3.846, -0.68], [-7.693, 7.693, -0.68], [3.846, 3.846, -0.68], [-7.693, 5.77, 0.68], [0.0, 5.77, 0.68], [-3.846, 5.77, 0.68], [-7.693, 9.616, 0.68], [0.0, 1.923, 0.68], [-1.923, 5.77, 2.04], [1.923, 1.923, 2.04], [-1.923, 1.923, 2.04], [-5.77, 5.77, 2.04], [-5.77, 9.616, 2.04], [-1.923, 7.693, 3.4], [1.923, 3.846, 3.4], [-1.923, 3.846, 3.4], [-5.77, 7.693, 3.4], [-9.616, 7.693, 3.4], [0.0, 3.846, 4.76], [-7.693, 7.693, 4.76], [3.846, 3.846, 4.76], [-3.846, 3.846, 4.76], [-3.846, 7.693, 4.76], [0.16, 5.756, 6.044], [-7.825, 9.59, 6.012], [0.02, 1.951, 6.165], [-3.861, 5.793, 6.132], [-7.778, 5.757, 6.2], [-1.815, 5.776, 7.184], [-5.958, 9.642, 7.318], [-9.575, 9.554, 7.497], [-1.897, 1.949, 7.572], [-4.549, 5.844, 8.483], [-7.176, 5.427, 8.549], [-1.722, 7.468, 8.749], [0.244, 4.474, 8.903], [-2.198, 4.031, 8.69], [-10.041, 7.632, 8.767], [2.54, 3.733, 8.784], [-5.789, 7.866, 8.776], [-2.055, 2.223, 10.638], [-8.462, 8.718, 10.7], [-4.112, 4.454, 10.684], [-1.175, 5.347, 10.735], [-6.33, 6.552, 10.772], [-3.433, 7.429, 10.615], [-5.415, 9.618, 10.656], [1.003, 3.119, 10.822], [-7.594, 11.688, 10.847], [0.11, 6.581, 12.232], [0.526, 4.865, 12.295], [-2.894, 5.734, 12.232], [-0.338, 1.872, 12.276], [-2.457, 4.008, 12.259], [-0.762, 3.58, 12.26], [-3.756, 9.129, 12.256], [-1.613, 7.018, 12.265], [-7.153, 9.982, 12.272], [-6.736, 8.288, 12.266], [-8.862, 10.404, 12.314], [-5.889, 4.855, 12.236], [-5.035, 7.86, 12.264], [-4.604, 6.146, 12.252], [-10.145, 9.123, 12.302], [-8.022, 7.006, 12.258], [2.228, 4.436, 12.3], [-9.714, 7.426, 12.304], [-1.186, 5.297, 13.867], [-2.041, 2.305, 13.875], [-4.173, 4.44, 13.859], [0.95, 3.154, 13.89], [-3.321, 7.429, 13.862], [-6.31, 6.568, 13.866], [-7.589, 11.697, 13.891], [-5.449, 9.559, 13.876], [-8.438, 8.702, 13.887], [-9.726, 7.424, 15.492], [-7.162, 9.988, 15.49], [-6.733, 8.279, 15.487], [-8.017, 6.996, 15.487], [-0.327, 1.872, 15.488], [2.237, 4.436, 15.49], [-8.872, 10.417, 15.493], [-10.155, 9.134, 15.492], [-2.465, 4.011, 15.48], [0.099, 6.575, 15.477], [0.527, 4.866, 15.486], [-0.757, 3.583, 15.484], [-4.6, 6.145, 15.48], [-5.882, 4.863, 15.478], [-1.609, 7.003, 15.478], [-2.892, 5.72, 15.476], [-3.743, 9.135, 15.484], [-5.026, 7.853, 15.483], [-7.59, 11.699, 17.097], [-8.443, 8.706, 17.099], [-2.037, 2.302, 17.091], [0.956, 3.154, 17.095], [-4.174, 4.438, 17.089], [-1.182, 5.294, 17.09], [-6.308, 6.571, 17.096], [-3.318, 7.428, 17.092], [-5.452, 9.561, 17.098], [-9.726, 7.424, 18.705], [-7.163, 9.988, 18.706], [-6.734, 8.279, 18.708], [-8.018, 6.997, 18.709], [-0.325, 1.871, 18.698], [2.238, 4.435, 18.699], [-8.873, 10.416, 18.701], [-10.155, 9.134, 18.703], [-2.462, 4.012, 18.697], [0.101, 6.576, 18.697], [0.529, 4.865, 18.698], [-0.753, 3.583, 18.699], [-4.6, 6.147, 18.704], [-5.882, 4.864, 18.705], [-1.608, 7.003, 18.7], [-2.89, 5.721, 18.701], [-3.744, 9.136, 18.708], [-5.027, 7.853, 18.71]]}, "structure_relaxed_in_r2scan": {"lattice_angstrom": [[3.846, 3.846, 0.0], [-11.539, 7.693, 0.0], [2.618, -4.545, 34.613]], "species": ["Ti", "Ti", "Ti", "Ti", "Ti", "Ti", "Ti", "Ti", "Ti", "B", "B", "B", "B", "B", "B", "B", "B", "B", "B", "B", "B", "B", "B", "B", "B", "B", "B", "Ti", "Ti", "Ti", "Ti", "Ti", "Ti", "Ti", "Ti", "Ti", "Si", "Si", "Si", "Si", "Si", "Si", "Si", "Si", "Si", "Si", "Si", "Si", "Si", "Si", "Si", "Si", "Si", "Si", "Si", "Si", "Si", "Si", "Si", "Si", "Si", "Si", "Si", "Si", "Si", "Si", "Si", "Si", "Si", "Si", "Si", "Si", "Si", "Si", "Si", "Si", "Si", "Si", "Si", "Si", "Si", "Si", "Si", "Si", "Si", "Si", "Si", "Si", "Si", "Si", "Si", "Si", "Si", "Si", "Si", "Si", "Si", "Si", "Si", "Si", "Si", "Si", "Si", "Si", "Si", "Si", "Si", "Si", "Si", "Si", "Si", "Si", "Ti", "Ti", "Ti", "Ti", "Ti", "Ti", "Ti", "Ti", "Ti", "B", "B", "B", "B", "B", "B", "B", "B", "B", "B", "B", "B", "B", "B", "B", "B", "B", "B", "Ti", "Ti", "Ti", "Ti", "Ti", "Ti", "Ti", "Ti", "Ti", "B", "B", "B", "B", "B", "B", "B", "B", "B", "B", "B", "B", "B", "B", "B", "B", "B", "B", "Ti", "Ti", "Ti", "Ti", "Ti", "Ti", "Ti", "Ti", "Ti", "B", "B", "B", "B", "B", "B", "B", "B", "B", "B", "B", "B", "B", "B", "B", "B", "B", "B"], "cartesian_positions_angstrom": [[-2.511, 4.701, -14.328], [-5.505, 3.848, -14.327], [-4.648, 6.843, -14.326], [0.482, 5.551, -14.314], [-7.639, 5.992, -14.325], [-6.785, 8.985, -14.324], [-0.369, 2.561, -14.299], [-9.781, 8.129, -14.304], [2.617, 3.423, -14.295], [-2.941, 6.418, -12.735], [-3.805, 3.414, -12.726], [-0.808, 4.273, -12.707], [-5.062, 8.56, -12.726], [-5.928, 5.556, -12.726], [-8.065, 7.698, -12.714], [-6.355, 7.267, -12.73], [-2.084, 2.987, -12.696], [-1.649, 1.284, -12.683], [-4.234, 5.126, -12.724], [-7.209, 10.698, -12.695], [-1.234, 5.986, -12.716], [-3.358, 8.128, -12.71], [-9.336, 6.425, -12.707], [1.335, 2.132, -12.67], [0.907, 3.846, -12.671], [-8.496, 9.408, -12.691], [0.062, 0.859, -12.65], [-2.558, 4.709, -11.235], [-6.74, 8.99, -11.249], [-4.642, 6.842, -11.206], [0.49, 5.562, -11.169], [-7.586, 6.002, -11.147], [-0.373, 2.584, -11.101], [-5.534, 3.834, -11.143], [2.598, 3.406, -11.106], [-9.753, 8.102, -11.099], [-3.157, 6.293, -9.231], [-1.088, 4.905, -9.207], [-7.599, 10.144, -9.174], [-3.616, 3.251, -9.207], [-7.603, 7.649, -9.235], [-5.282, 9.439, -9.067], [1.148, 2.051, -8.992], [-5.661, 5.912, -8.945], [-1.601, 1.742, -8.948], [-9.704, 7.701, -7.707], [-5.767, 3.875, -7.693], [1.89, 3.741, -7.509], [-5.756, 7.733, -7.399], [-1.845, 3.644, -7.392], [3.822, 3.816, -6.155], [-3.787, 7.703, -6.108], [-7.772, 7.721, -6.137], [0.054, 3.835, -6.046], [-3.87, 3.856, -6.161], [0.0, 1.923, -4.76], [-7.693, 5.77, -4.76], [-7.693, 9.616, -4.76], [0.0, 5.77, -4.76], [-3.846, 5.77, -4.76], [-5.77, 9.616, -3.4], [-1.923, 5.77, -3.4], [-5.77, 5.77, -3.4], [1.923, 1.923, -3.4], [-1.923, 1.923, -3.4], [-9.616, 7.693, -2.04], [-1.923, 7.693, -2.04], [-5.77, 7.693, -2.04], [1.923, 3.846, -2.04], [-1.923, 3.846, -2.04], [-3.846, 7.693, -0.68], [0.0, 3.846, -0.68], [-3.846, 3.846, -0.68], [-7.693, 7.693, -0.68], [3.846, 3.846, -0.68], [-7.693, 5.77, 0.68], [0.0, 5.77, 0.68], [-3.846, 5.77, 0.68], [-7.693, 9.616, 0.68], [0.0, 1.923, 0.68], [-1.923, 5.77, 2.04], [1.923, 1.923, 2.04], [-1.923, 1.923, 2.04], [-5.77, 5.77, 2.04], [-5.77, 9.616, 2.04], [-1.923, 7.693, 3.4], [1.923, 3.846, 3.4], [-1.923, 3.846, 3.4], [-5.77, 7.693, 3.4], [-9.616, 7.693, 3.4], [0.0, 3.846, 4.76], [-7.693, 7.693, 4.76], [3.846, 3.846, 4.76], [-3.846, 3.846, 4.76], [-3.846, 7.693, 4.76], [0.152, 5.767, 6.037], [-7.846, 9.586, 5.988], [0.002, 1.944, 6.171], [-3.896, 5.799, 6.146], [-7.75, 5.765, 6.202], [-1.835, 5.769, 7.158], [-5.96, 9.662, 7.253], [-9.58, 9.546, 7.482], [-1.918, 1.939, 7.584], [-4.602, 5.845, 8.514], [-7.246, 5.384, 8.586], [-1.732, 7.468, 8.732], [0.27, 4.464, 8.903], [-2.188, 4.038, 8.696], [-10.056, 7.605, 8.761], [2.592, 3.681, 8.814], [-5.827, 7.931, 8.748], [-2.044, 2.23, 10.674], [-8.452, 8.716, 10.697], [-4.126, 4.441, 10.703], [-1.155, 5.321, 10.766], [-6.314, 6.55, 10.744], [-3.4, 7.421, 10.667], [-5.407, 9.602, 10.695], [1.002, 3.123, 10.844], [-7.582, 11.686, 10.862], [0.117, 6.573, 12.252], [0.533, 4.859, 12.306], [-2.887, 5.724, 12.247], [-0.331, 1.863, 12.295], [-2.453, 4.005, 12.27], [-0.756, 3.573, 12.276], [-3.742, 9.131, 12.272], [-1.604, 7.007, 12.274], [-7.141, 9.981, 12.28], [-6.727, 8.28, 12.267], [-8.856, 10.405, 12.32], [-5.878, 4.855, 12.253], [-5.028, 7.856, 12.264], [-4.597, 6.141, 12.269], [-10.137, 9.122, 12.31], [-8.009, 7.001, 12.264], [2.236, 4.429, 12.318], [-9.704, 7.422, 12.306], [-1.18, 5.292, 13.882], [-2.033, 2.301, 13.891], [-4.168, 4.436, 13.878], [0.957, 3.147, 13.906], [-3.315, 7.428, 13.877], [-6.301, 6.569, 13.883], [-7.575, 11.692, 13.911], [-5.444, 9.556, 13.889], [-8.428, 8.7, 13.895], [-9.718, 7.421, 15.498], [-7.154, 9.986, 15.499], [-6.727, 8.277, 15.496], [-8.009, 6.994, 15.494], [-0.322, 1.868, 15.497], [2.243, 4.433, 15.496], [-8.866, 10.414, 15.5], [-10.148, 9.131, 15.501], [-2.461, 4.009, 15.488], [0.104, 6.574, 15.486], [0.531, 4.862, 15.494], [-0.75, 3.58, 15.494], [-4.596, 6.142, 15.488], [-5.877, 4.861, 15.484], [-1.606, 7.0, 15.487], [-2.886, 5.718, 15.484], [-3.738, 9.132, 15.492], [-5.02, 7.85, 15.492], [-7.583, 11.696, 17.096], [-8.438, 8.703, 17.099], [-2.033, 2.3, 17.092], [0.961, 3.15, 17.093], [-4.17, 4.436, 17.092], [-1.179, 5.292, 17.088], [-6.302, 6.569, 17.094], [-3.314, 7.427, 17.095], [-5.446, 9.558, 17.1], [-9.722, 7.421, 18.699], [-7.156, 9.985, 18.701], [-6.73, 8.277, 18.702], [-8.012, 6.995, 18.703], [-0.322, 1.868, 18.686], [2.244, 4.432, 18.688], [-8.868, 10.413, 18.694], [-10.149, 9.132, 18.694], [-2.46, 4.01, 18.688], [0.105, 6.574, 18.689], [0.532, 4.863, 18.689], [-0.749, 3.58, 18.69], [-4.597, 6.145, 18.697], [-5.878, 4.864, 18.697], [-1.605, 7.002, 18.695], [-2.887, 5.72, 18.695], [-3.74, 9.134, 18.703], [-5.021, 7.852, 18.706]]}}, {"contact_face": "(11-20)", "contact_strains_percent": [3.8, 1.3], "area_angstrom2": 88.8, "formula": "B88Si97Ti45", "electron_barrier_eV": 0.33, "hole_barrier_eV": 0.79, "interface_energy_J_per_m2": 2.71, "rough_electron_barriers_at_the_semiconductors_upper_and_lower_faces_from_the_field_in_its_middle_eV": [0.39, 0.27], "k_mesh": [6, 2, 1], "largest_force_eV_per_angstrom": 0.08, "relaxation_settled": true, "thickest_mixed_layer_angstrom": 0.0, "contact_atoms": 133, "contact_atoms_over_3.6_angstrom_from_the_semiconductors": 76, "structure_from_the_learned_potential": {"lattice_angstrom": [[3.846, 3.846, 0.0], [-11.539, 11.539, 0.0], [3.764, -3.665, 35.113]], "species": ["Ti", "Ti", "Ti", "Ti", "B", "B", "Ti", "B", "B", "B", "B", "B", "B", "B", "B", "Ti", "Ti", "B", "B", "B", "B", "Ti", "B", "B", "B", "B", "B", "B", "Ti", "Ti", "B", "B", "B", "Ti", "Ti", "B", "B", "B", "Ti", "Ti", "B", "B", "B", "Ti", "Si", "Si", "Si", "Si", "Si", "Si", "Si", "Si", "Si", "Si", "Si", "Si", "Si", "Si", "Si", "Si", "Si", "Si", "Si", "Si", "Si", "Si", "Si", "Si", "Si", "Si", "Si", "Si", "Si", "Si", "Si", "Si", "Si", "Si", "Si", "Si", "Si", "Si", "Si", "Si", "Si", "Si", "Si", "Si", "Si", "Si", "Si", "Si", "Si", "Si", "Si", "Si", "Si", "Si", "Si", "Si", "Si", "Si", "Si", "Si", "Si", "Si", "Si", "Si", "Si", "Si", "Si", "Si", "Si", "Si", "Si", "Si", "Si", "Si", "Si", "Si", "Si", "Si", "Si", "Si", "Si", "Si", "Si", "Si", "Si", "Si", "Si", "Si", "Si", "Si", "Si", "Si", "Si", "Si", "Si", "Si", "Si", "B", "Ti", "Ti", "B", "Ti", "B", "B", "B", "B", "Ti", "B", "Ti", "B", "B", "Ti", "B", "B", "Ti", "B", "B", "Ti", "B", "B", "B", "B", "B", "B", "Ti", "Ti", "B", "B", "B", "Ti", "B", "B", "B", "B", "B", "Ti", "B", "B", "Ti", "Ti", "Ti", "Ti", "Ti", "Ti", "Ti", "Ti", "B", "B", "B", "B", "B", "B", "B", "B", "B", "B", "Ti", "Ti", "Ti", "Ti", "Ti", "B", "B", "B", "B", "B", "B", "B", "B", "B", "B", "Ti", "Ti", "Ti", "Ti", "Ti", "B", "B", "B", "B", "B", "B", "B", "B", "B", "B"], "cartesian_positions_angstrom": [[1.567, 4.146, -13.938], [-7.673, 13.391, -13.926], [-5.365, 11.09, -13.914], [-3.052, 8.77, -13.896], [-7.808, 10.957, -13.939], [0.155, 0.436, -13.947], [-0.743, 6.439, -13.904], [1.441, 1.717, -13.928], [-9.089, 9.677, -13.915], [-0.87, 4.014, -13.929], [-4.45, 5.046, -13.912], [-2.156, 2.734, -13.918], [-5.488, 8.652, -13.898], [-6.768, 7.37, -13.896], [-3.177, 6.32, -13.88], [-0.346, 2.209, -12.478], [-7.305, 9.18, -12.437], [-7.168, 11.602, -12.426], [-1.267, 8.218, -12.424], [3.347, 3.651, -12.426], [-5.902, 12.886, -12.399], [-9.602, 11.473, -12.407], [2.081, 2.369, -12.407], [-2.507, 6.969, -12.388], [1.088, 5.893, -12.388], [-0.19, 4.615, -12.39], [-3.588, 10.608, -12.361], [-4.878, 9.343, -12.364], [-4.988, 6.863, -12.366], [-2.643, 4.502, -12.352], [-7.833, 10.972, -10.977], [0.155, 0.458, -10.974], [-4.506, 4.907, -10.96], [-3.058, 8.818, -10.965], [-7.686, 13.404, -10.949], [-9.137, 9.769, -10.915], [1.456, 1.642, -10.925], [-0.815, 3.919, -10.933], [-0.654, 6.398, -10.921], [-5.469, 11.13, -10.918], [-5.511, 8.694, -10.878], [-2.113, 2.732, -10.896], [-6.789, 7.474, -10.865], [1.626, 4.113, -10.88], [-3.207, 6.315, -10.377], [-0.275, 2.187, -9.824], [-7.424, 9.314, -9.795], [-2.947, 10.421, -9.035], [-5.018, 5.064, -9.068], [-6.03, 13.458, -8.94], [-9.378, 13.446, -8.948], [1.128, 5.897, -8.903], [-5.132, 9.525, -8.824], [-1.549, 5.696, -8.655], [1.843, 3.88, -7.668], [-5.77, 11.537, -7.587], [-9.638, 11.536, -7.57], [-1.96, 3.756, -7.466], [-5.763, 7.813, -7.382], [-1.808, 7.543, -7.306], [-7.74, 7.744, -6.112], [-7.708, 11.515, -6.177], [-3.777, 3.846, -6.013], [-3.809, 7.672, -6.1], [-11.585, 11.577, -6.213], [0.002, 3.804, -6.164], [-7.693, 9.616, -4.76], [-7.693, 13.462, -4.76], [-3.846, 5.77, -4.76], [-3.846, 9.616, -4.76], [0.0, 1.923, -4.76], [0.0, 5.77, -4.76], [-5.77, 5.77, -3.4], [-5.77, 9.616, -3.4], [-1.923, 1.923, -3.4], [-1.923, 5.77, -3.4], [-9.616, 9.616, -3.4], [-9.616, 13.462, -3.4], [-5.77, 7.693, -2.04], [-5.77, 11.539, -2.04], [-1.923, 3.846, -2.04], [-1.923, 7.693, -2.04], [-9.616, 11.539, -2.04], [1.923, 3.846, -2.04], [-3.846, 3.846, -0.68], [-3.846, 7.693, -0.68], [-11.539, 11.539, -0.68], [0.0, 3.846, -0.68], [-7.693, 7.693, -0.68], [-7.693, 11.539, -0.68], [-3.846, 5.77, 0.68], [-3.846, 9.616, 0.68], [0.0, 1.923, 0.68], [0.0, 5.77, 0.68], [-7.693, 9.616, 0.68], [-7.693, 13.462, 0.68], [-1.923, 1.923, 2.04], [-1.923, 5.77, 2.04], [-9.616, 9.616, 2.04], [-9.616, 13.462, 2.04], [-5.77, 5.77, 2.04], [-5.77, 9.616, 2.04], [-1.923, 3.846, 3.4], [-1.923, 7.693, 3.4], [-9.616, 11.539, 3.4], [1.923, 3.846, 3.4], [-5.77, 7.693, 3.4], [-5.77, 11.539, 3.4], [-11.539, 11.539, 4.76], [0.0, 3.846, 4.76], [-7.693, 7.693, 4.76], [-7.693, 11.539, 4.76], [-3.846, 3.846, 4.76], [-3.846, 7.693, 4.76], [-0.036, 1.917, 6.022], [-0.048, 5.777, 6.126], [-7.676, 9.619, 6.131], [-7.648, 13.46, 6.103], [-3.84, 5.762, 6.163], [-3.845, 9.622, 6.214], [-9.657, 13.438, 7.29], [-1.92, 1.927, 7.373], [-9.575, 9.651, 7.515], [-1.932, 5.714, 7.58], [-5.824, 9.679, 7.592], [-5.719, 5.742, 7.599], [1.882, 3.799, 8.571], [-9.654, 11.645, 8.764], [-5.778, 7.718, 8.914], [-1.801, 3.712, 8.874], [-1.836, 7.612, 9.019], [-5.87, 11.667, 9.006], [-7.8, 15.11, 9.903], [-7.937, 12.432, 10.164], [0.194, 3.803, 10.166], [0.224, 6.981, 10.222], [-3.84, 7.998, 10.249], [-3.885, 11.362, 10.248], [-8.062, 9.981, 11.073], [-3.576, 5.547, 11.096], [-0.712, 1.411, 11.63], [0.631, 2.827, 11.993], [-6.143, 11.942, 12.12], [-1.643, 7.462, 12.136], [-8.62, 11.846, 12.126], [-8.436, 14.225, 12.163], [-9.805, 10.54, 12.164], [-7.523, 8.26, 12.189], [-3.017, 3.754, 12.186], [-4.11, 7.3, 12.206], [0.596, 5.205, 12.187], [-1.832, 5.046, 12.206], [-3.893, 9.697, 12.222], [-5.295, 5.997, 12.241], [-6.338, 9.564, 12.232], [-10.405, 12.402, 13.536], [1.226, 3.343, 13.546], [2.502, 4.58, 13.573], [-1.239, 3.237, 13.596], [-6.663, 13.775, 13.617], [-7.939, 12.492, 13.614], [-5.819, 7.786, 13.667], [-1.139, 5.67, 13.66], [0.139, 6.948, 13.657], [-4.411, 11.49, 13.664], [-3.382, 7.929, 13.676], [-5.692, 10.226, 13.681], [-2.102, 9.194, 13.693], [-8.099, 10.077, 13.718], [-3.544, 5.509, 13.746], [-0.69, 1.391, 15.086], [0.582, 2.67, 15.091], [-8.638, 11.899, 15.138], [-8.506, 14.339, 15.095], [-9.916, 10.616, 15.15], [-3.016, 3.699, 15.175], [-7.612, 8.294, 15.182], [-4.035, 7.291, 15.196], [-1.734, 4.982, 15.186], [0.708, 5.112, 15.125], [-6.332, 9.581, 15.2], [-5.316, 6.005, 15.212], [-3.9, 9.715, 15.188], [-6.197, 12.019, 15.173], [-1.605, 7.42, 15.2], [-10.443, 12.418, 16.63], [-1.206, 3.177, 16.65], [-3.516, 5.488, 16.699], [-5.825, 7.796, 16.692], [-8.134, 10.106, 16.674], [-8.008, 12.548, 16.652], [1.23, 3.31, 16.628], [-1.078, 5.615, 16.685], [-3.391, 7.927, 16.695], [-5.695, 10.231, 16.689], [-6.726, 13.828, 16.656], [2.512, 4.592, 16.631], [0.202, 6.895, 16.683], [-2.11, 9.207, 16.703], [-4.414, 11.51, 16.682], [-8.521, 14.34, 18.159], [0.72, 5.1, 18.176], [-1.59, 7.41, 18.197], [-3.903, 9.721, 18.187], [-6.214, 12.032, 18.172], [-9.936, 10.625, 18.168], [-0.694, 1.384, 18.159], [-2.997, 3.688, 18.192], [-5.313, 6.003, 18.198], [-7.622, 8.31, 18.179], [-8.655, 11.906, 18.165], [0.587, 2.666, 18.162], [-1.716, 4.969, 18.193], [-4.032, 7.283, 18.192], [-6.341, 9.591, 18.185], [-10.442, 12.413, 19.686], [-1.202, 3.18, 19.702], [-3.516, 5.49, 19.695], [-5.828, 7.799, 19.683], [-8.137, 10.107, 19.671], [-8.01, 12.541, 19.677], [1.23, 3.305, 19.69], [-1.076, 5.618, 19.703], [-3.392, 7.93, 19.686], [-5.698, 10.234, 19.683], [-6.73, 13.824, 19.68], [2.512, 4.586, 19.684], [0.206, 6.898, 19.704], [-2.112, 9.21, 19.696], [-4.418, 11.514, 19.676]]}, "structure_relaxed_in_r2scan": {"lattice_angstrom": [[3.846, 3.846, 0.0], [-11.539, 11.539, 0.0], [3.762, -3.652, 35.084]], "species": ["Ti", "Ti", "Ti", "Ti", "B", "B", "Ti", "B", "B", "B", "B", "B", "B", "B", "B", "Ti", "Ti", "B", "B", "B", "B", "Ti", "B", "B", "B", "B", "B", "B", "Ti", "Ti", "B", "B", "B", "Ti", "Ti", "B", "B", "B", "Ti", "Ti", "B", "B", "B", "Ti", "Si", "Si", "Si", "Si", "Si", "Si", "Si", "Si", "Si", "Si", "Si", "Si", "Si", "Si", "Si", "Si", "Si", "Si", "Si", "Si", "Si", "Si", "Si", "Si", "Si", "Si", "Si", "Si", "Si", "Si", "Si", "Si", "Si", "Si", "Si", "Si", "Si", "Si", "Si", "Si", "Si", "Si", "Si", "Si", "Si", "Si", "Si", "Si", "Si", "Si", "Si", "Si", "Si", "Si", "Si", "Si", "Si", "Si", "Si", "Si", "Si", "Si", "Si", "Si", "Si", "Si", "Si", "Si", "Si", "Si", "Si", "Si", "Si", "Si", "Si", "Si", "Si", "Si", "Si", "Si", "Si", "Si", "Si", "Si", "Si", "Si", "Si", "Si", "Si", "Si", "Si", "Si", "Si", "Si", "Si", "Si", "Si", "B", "Ti", "Ti", "B", "Ti", "B", "B", "B", "B", "Ti", "B", "Ti", "B", "B", "Ti", "B", "B", "Ti", "B", "B", "Ti", "B", "B", "B", "B", "B", "B", "Ti", "Ti", "B", "B", "B", "Ti", "B", "B", "B", "B", "B", "Ti", "B", "B", "Ti", "Ti", "Ti", "Ti", "Ti", "Ti", "Ti", "Ti", "B", "B", "B", "B", "B", "B", "B", "B", "B", "B", "Ti", "Ti", "Ti", "Ti", "Ti", "B", "B", "B", "B", "B", "B", "B", "B", "B", "B", "Ti", "Ti", "Ti", "Ti", "Ti", "B", "B", "B", "B", "B", "B", "B", "B", "B", "B"], "cartesian_positions_angstrom": [[1.564, 4.137, -13.921], [-7.675, 13.382, -13.911], [-5.361, 11.076, -13.893], [-3.053, 8.761, -13.9], [-7.808, 10.945, -13.918], [0.148, 0.427, -13.928], [-0.737, 6.424, -13.905], [1.436, 1.708, -13.914], [-9.09, 9.668, -13.897], [-0.869, 4.008, -13.918], [-4.447, 5.03, -13.915], [-2.156, 2.723, -13.909], [-5.486, 8.635, -13.888], [-6.768, 7.357, -13.884], [-3.174, 6.303, -13.884], [-0.349, 2.2, -12.453], [-7.304, 9.17, -12.421], [-7.17, 11.591, -12.414], [-1.263, 8.191, -12.435], [3.342, 3.643, -12.412], [-5.909, 12.88, -12.388], [-9.606, 11.464, -12.39], [2.082, 2.353, -12.399], [-2.501, 6.953, -12.393], [1.073, 5.895, -12.387], [-0.195, 4.613, -12.388], [-3.581, 10.582, -12.358], [-4.861, 9.318, -12.366], [-4.971, 6.838, -12.374], [-2.648, 4.494, -12.369], [-7.838, 10.961, -10.955], [0.155, 0.444, -10.951], [-4.503, 4.922, -10.992], [-3.015, 8.821, -10.975], [-7.692, 13.393, -10.955], [-9.159, 9.75, -10.891], [1.468, 1.638, -10.914], [-0.843, 3.938, -10.923], [-0.668, 6.399, -10.917], [-5.482, 11.098, -10.927], [-5.488, 8.657, -10.883], [-2.134, 2.731, -10.893], [-6.754, 7.437, -10.866], [1.617, 4.114, -10.9], [-3.214, 6.327, -10.385], [-0.286, 2.179, -9.81], [-7.419, 9.296, -9.788], [-2.895, 10.376, -9.01], [-4.931, 5.049, -9.066], [-6.13, 13.476, -8.926], [-9.297, 13.451, -8.937], [1.1, 5.894, -8.884], [-5.126, 9.553, -8.78], [-1.537, 5.658, -8.667], [1.839, 3.873, -7.657], [-5.776, 11.573, -7.565], [-9.641, 11.547, -7.565], [-1.956, 3.737, -7.46], [-5.768, 7.834, -7.36], [-1.812, 7.51, -7.331], [-7.744, 7.753, -6.104], [-7.712, 11.514, -6.172], [-3.785, 3.846, -6.022], [-3.803, 7.672, -6.105], [-11.589, 11.583, -6.208], [0.007, 3.798, -6.153], [-7.693, 9.616, -4.76], [-7.693, 13.462, -4.76], [-3.846, 5.77, -4.76], [-3.846, 9.616, -4.76], [0.0, 1.923, -4.76], [0.0, 5.77, -4.76], [-5.77, 5.77, -3.4], [-5.77, 9.616, -3.4], [-1.923, 1.923, -3.4], [-1.923, 5.77, -3.4], [-9.616, 9.616, -3.4], [-9.616, 13.462, -3.4], [-5.77, 7.693, -2.04], [-5.77, 11.539, -2.04], [-1.923, 3.846, -2.04], [-1.923, 7.693, -2.04], [-9.616, 11.539, -2.04], [1.923, 3.846, -2.04], [-3.846, 3.846, -0.68], [-3.846, 7.693, -0.68], [-11.539, 11.539, -0.68], [0.0, 3.846, -0.68], [-7.693, 7.693, -0.68], [-7.693, 11.539, -0.68], [-3.846, 5.77, 0.68], [-3.846, 9.616, 0.68], [0.0, 1.923, 0.68], [0.0, 5.77, 0.68], [-7.693, 9.616, 0.68], [-7.693, 13.462, 0.68], [-1.923, 1.923, 2.04], [-1.923, 5.77, 2.04], [-9.616, 9.616, 2.04], [-9.616, 13.462, 2.04], [-5.77, 5.77, 2.04], [-5.77, 9.616, 2.04], [-1.923, 3.846, 3.4], [-1.923, 7.693, 3.4], [-9.616, 11.539, 3.4], [1.923, 3.846, 3.4], [-5.77, 7.693, 3.4], [-5.77, 11.539, 3.4], [-11.539, 11.539, 4.76], [0.0, 3.846, 4.76], [-7.693, 7.693, 4.76], [-7.693, 11.539, 4.76], [-3.846, 3.846, 4.76], [-3.846, 7.693, 4.76], [-0.033, 1.919, 6.023], [-0.043, 5.779, 6.129], [-7.67, 9.616, 6.12], [-7.652, 13.459, 6.11], [-3.835, 5.763, 6.151], [-3.843, 9.623, 6.214], [-9.662, 13.45, 7.304], [-1.914, 1.93, 7.377], [-9.563, 9.646, 7.504], [-1.935, 5.726, 7.574], [-5.827, 9.685, 7.586], [-5.708, 5.737, 7.587], [1.905, 3.811, 8.598], [-9.635, 11.638, 8.759], [-5.772, 7.717, 8.9], [-1.804, 3.724, 8.87], [-1.836, 7.619, 9.012], [-5.851, 11.67, 9.002], [-7.764, 15.052, 9.913], [-7.94, 12.477, 10.153], [0.192, 3.867, 10.164], [0.231, 6.948, 10.213], [-3.841, 8.072, 10.237], [-3.87, 11.257, 10.238], [-8.066, 9.988, 11.065], [-3.582, 5.544, 11.095], [-0.724, 1.408, 11.651], [0.599, 2.846, 11.995], [-6.157, 11.936, 12.138], [-1.641, 7.466, 12.165], [-8.629, 11.863, 12.125], [-8.434, 14.239, 12.187], [-9.837, 10.567, 12.159], [-7.527, 8.244, 12.179], [-3.021, 3.747, 12.189], [-4.116, 7.314, 12.199], [0.586, 5.217, 12.202], [-1.827, 5.041, 12.203], [-3.896, 9.69, 12.237], [-5.312, 6.006, 12.232], [-6.333, 9.554, 12.215], [-10.409, 12.399, 13.566], [1.218, 3.345, 13.545], [2.5, 4.578, 13.577], [-1.24, 3.241, 13.602], [-6.668, 13.774, 13.621], [-7.949, 12.498, 13.622], [-5.825, 7.787, 13.663], [-1.141, 5.674, 13.665], [0.138, 6.949, 13.666], [-4.405, 11.485, 13.66], [-3.394, 7.932, 13.68], [-5.694, 10.226, 13.675], [-2.109, 9.193, 13.694], [-8.102, 10.076, 13.701], [-3.554, 5.512, 13.734], [-0.693, 1.396, 15.084], [0.578, 2.674, 15.086], [-8.639, 11.896, 15.134], [-8.505, 14.332, 15.101], [-9.92, 10.61, 15.144], [-3.02, 3.704, 15.171], [-7.616, 8.296, 15.174], [-4.041, 7.291, 15.192], [-1.738, 4.988, 15.181], [0.696, 5.119, 15.132], [-6.336, 9.584, 15.188], [-5.321, 6.002, 15.206], [-3.903, 9.716, 15.187], [-6.2, 12.018, 15.166], [-1.61, 7.422, 15.198], [-10.448, 12.418, 16.622], [-1.206, 3.177, 16.642], [-3.521, 5.49, 16.694], [-5.829, 7.798, 16.686], [-8.136, 10.105, 16.665], [-8.007, 12.547, 16.644], [1.226, 3.312, 16.616], [-1.082, 5.618, 16.678], [-3.393, 7.93, 16.688], [-5.7, 10.233, 16.679], [-6.725, 13.824, 16.646], [2.51, 4.592, 16.62], [0.196, 6.898, 16.675], [-2.112, 9.206, 16.697], [-4.419, 11.51, 16.672], [-8.525, 14.342, 18.142], [0.718, 5.1, 18.164], [-1.592, 7.408, 18.189], [-3.907, 9.723, 18.181], [-6.217, 12.032, 18.16], [-9.936, 10.624, 18.154], [-0.697, 1.383, 18.143], [-2.999, 3.691, 18.18], [-5.316, 6.004, 18.19], [-7.625, 8.314, 18.168], [-8.656, 11.906, 18.151], [0.586, 2.668, 18.145], [-1.72, 4.972, 18.182], [-4.036, 7.285, 18.183], [-6.346, 9.594, 18.174], [-10.445, 12.414, 19.666], [-1.204, 3.178, 19.688], [-3.519, 5.491, 19.683], [-5.832, 7.801, 19.674], [-8.14, 10.109, 19.656], [-8.011, 12.541, 19.658], [1.232, 3.303, 19.668], [-1.079, 5.62, 19.686], [-3.393, 7.93, 19.677], [-5.701, 10.239, 19.672], [-6.731, 13.823, 19.662], [2.51, 4.585, 19.662], [0.203, 6.897, 19.689], [-2.116, 9.209, 19.687], [-4.424, 11.52, 19.664]]}}], "notes_on_the_results": {"notes": ["the chemical potentials given are in the middle of the range that the two crystals allow; the search could add or remove atoms at those, as if from a reservoir, and the interface energy includes what that gained; had the two crystals been their only source, with pure elements left over, the same cells would give about 3.4 J/m², or less if those elements reacted in turn"]}, "run_times": ["structure search with the learned potential PET-MAD, 8 runs (193 to 255 atoms): 746 to 1,463 s each on 16 vCPUs (AMD EPYC, Intel Xeon).", "r²SCAN relaxation in our DFT code, 2 runs (193 to 230 atoms): 344 to 424 s each on 16 vCPUs (Intel Xeon).", "r²SCAN single point in our DFT code (193 atoms): 823 s on 16 vCPUs (Intel Xeon).", "r²SCAN single point in our DFT code (230 atoms): 410 s on 16 vCPUs (Intel Xeon)."]}